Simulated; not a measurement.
{"material": "amorphous Si₅₉B₂₉Al₇Ba₅ oxide", "family": "silicate glasses and oxynitrides", "design": {"base": "Si", "second": "B", "second_percent": 29, "third": "Al", "third_percent": 7, "fourth": "Ba", "fourth_percent": 5, "nitrogen": 0}, "nominal_atomic_percent": {"Al": 2.53, "B": 10.47, "Ba": 1.81, "O": 63.9, "Si": 21.3}, "method": "One cell of this glass, which learned potentials quenched from the melt and DFT then relaxed. One cell's values scatter about the glass's. Springs kept the hot anions from pairing. So fast a quench leaves more disorder than a real glass has, and the composition may really crystallise or unmix. VASP then calculated the cells in r²SCAN+rVV10 at one k-point, without spin. A learned potential proposes how the ions follow a strain or a field, and directions in which it slides are pinned. That can leave one cell's modulus a fifth too high. The moduli are Voigt's averages, an upper bound. Neighbours are counted within 1.32 times the cation's usual distance to its three nearest anions, and their means are over the cations. The mean bond length averages each kind of bond's median. The formation energy is from the elements' crystals and molecules, with no correction. The electrons' responses are plain r²SCAN's. The spectrum is of independent electrons on a finer mesh, with the empty bands raised by HSE06's shift. Tauc's line is fitted where α is 30,000 to 200,000 per cm, and no gap is given where it ends well below the cells' lowest transitions. The index is at 633 nm, from ε∞ in a finite field, with that spectrum's dispersion.", "check_against_measurements": {"summary": "Against measurements on dense films and bulk glasses of oxides and oxynitrides, this method's mean error, and its root-mean-square error in a change, were: density 1% low and 5% (45 cases); Young's modulus 18% low and 21% (29 cases); index 1% high and 3% (34 cases); dielectric constant κ 3% low and 37% (76 cases); Tauc gap 13% low and 23% (31 cases, and 1 with no value). Over amorphous materials of all sorts, they were 1% high and 2% for 50 bond lengths, and 1% high and 13% for 53 coordination numbers. No formation energy or thermal conductivity was compared.", "properties": {"density": {"bar": "met", "least_change_taken_as_resolved": "12%"}, "Young's modulus": {"bar": "missed, with an error in a change of 21% (23% among films), against a bar of 11% and 64% for predicting no change", "least_change_taken_as_resolved": "26%"}, "refractive index": {"bar": "missed, with an error in a change of 4.1% among films, against a bar of 3.5% and 19% for predicting no change", "least_change_taken_as_resolved": "7%"}, "dielectric constant κ": {"bar": "missed, with an error in a change of 37% (45% among films), against a bar of 15% and 90% for predicting no change", "least_change_taken_as_resolved": "57%"}, "Tauc gap": {"bar": "missed, with an error in a change of 23%, against a bar of 9% and 39% for predicting no change", "least_change_taken_as_resolved": "26%"}, "mean bond length": {"bar": "missed, with an error in a change of 2.7% among films, against a bar of 2% and 22% for predicting no change", "least_change_taken_as_resolved": "4%"}, "mean coordination number": {"bar": "missed, with an error in a change of 13% (15% among films), against a bar of 10% and 69% for predicting no change", "least_change_taken_as_resolved": "17%"}}}, "atoms_in_the_cell": {"Al": 2, "B": 10, "Ba": 2, "O": 62, "Si": 21}, "density_g_per_cm3": 2.297, "youngs_modulus_gpa": 39.72, "mean_coordination": 3.8, "mean_bond_length_angstrom": 1.681, "formation_energy_ev_per_atom": -2.864, "bulk_modulus_gpa": 28.731, "shear_modulus_gpa": 15.643, "failures": [], "structure_from_the_learned_potential": {"cubic_cell_side_angstrom": 11.353, "positions_angstrom": {"Al": [[1.234, 9.853, 7.677], [7.187, 0.429, 0.532]], "B": [[7.736, 6.293, 10.888], [4.161, 1.668, 10.206], [9.162, 5.989, 8.967], [11.013, 8.584, 5.882], [9.337, 1.974, 10.166], [0.182, 2.675, 7.281], [1.059, 4.874, 0.39], [3.242, 9.795, 2.422], [1.607, 6.332, 4.736], [9.341, 0.727, 3.858]], "Ba": [[3.201, 6.39, 7.685], [7.341, 7.868, 5.622]], "O": [[9.592, 10.785, 3.484], [7.977, 1.804, 10.665], [0.457, 3.446, 3.542], [1.244, 6.129, 5.89], [8.123, 1.288, 3.677], [9.88, 0.874, 9.634], [1.943, 6.65, 3.533], [1.359, 11.274, 0.626], [7.103, 5.168, 5.347], [5.242, 8.059, 7.042], [10.263, 5.32, 8.587], [6.537, 1.581, 1.612], [3.618, 11.035, 1.995], [11.198, 1.384, 7.4], [9.917, 3.205, 10.192], [5.537, 8.513, 0.797], [6.664, 0.497, 5.967], [4.355, 5.217, 5.452], [0.089, 3.295, 6.081], [5.951, 10.908, 11.061], [2.804, 4.312, 2.696], [0.598, 3.386, 8.395], [5.957, 3.051, 6.233], [6.353, 7.46, 2.987], [4.074, 6.572, 1.973], [5.692, 5.194, 7.649], [10.357, 1.457, 4.419], [8.102, 6.041, 8.084], [7.317, 3.612, 8.922], [6.652, 5.779, 10.215], [3.678, 1.361, 8.98], [4.641, 10.532, 7.972], [6.805, 1.036, 8.484], [8.677, 8.513, 2.469], [7.167, 3.657, 3.17], [3.173, 6.979, 10.166], [1.21, 8.733, 11.094], [7.655, 6.596, 0.845], [5.798, 8.749, 9.561], [2.163, 11.257, 7.365], [0.584, 5.016, 10.482], [8.972, 0.21, 7.231], [3.602, 9.606, 10.727], [4.196, 8.999, 3.022], [8.452, 6.021, 3.306], [0.936, 3.643, 0.978], [7.087, 9.837, 7.573], [10.812, 9.601, 1.473], [1.993, 9.288, 2.204], [8.482, 10.805, 1.08], [9.875, 8.143, 5.66], [9.403, 3.955, 4.582], [1.626, 5.932, 1.041], [4.141, 1.187, 6.327], [3.455, 1.492, 0.004], [2.119, 8.736, 8.628], [11.017, 10.249, 8.314], [5.38, 2.344, 10.301], [8.971, 6.395, 10.267], [0.823, 9.04, 6.126], [2.168, 1.773, 2.309], [5.527, 1.735, 4.027]], "Si": [[10.724, 3.019, 4.658], [5.524, 1.616, 5.636], [9.371, 9.954, 2.092], [1.597, 3.255, 2.42], [0.977, 9.722, 0.977], [6.819, 2.056, 3.087], [5.662, 4.642, 6.048], [6.869, 5.165, 8.72], [5.215, 9.487, 10.884], [11.037, 4.181, 9.453], [5.593, 9.233, 8.028], [8.033, 4.651, 4.096], [3.626, 0.394, 7.661], [2.66, 0.722, 1.175], [7.83, 7.156, 2.327], [2.677, 5.868, 2.271], [2.543, 8.415, 10.173], [4.998, 7.882, 2.17], [10.303, 0.288, 8.161], [6.778, 2.231, 9.54], [7.387, 0.058, 7.332]]}}, "structure_relaxed_by_dft": {"cubic_cell_side_angstrom": 11.343, "positions_angstrom": {"Al": [[1.234, 9.824, 7.658], [7.186, 0.441, 0.522]], "B": [[7.715, 6.284, 10.878], [4.143, 1.675, 10.188], [9.148, 5.966, 8.953], [10.991, 8.546, 5.861], [9.326, 1.97, 10.157], [0.194, 2.677, 7.283], [1.07, 4.876, 0.394], [3.243, 9.783, 2.426], [1.627, 6.321, 4.752], [9.329, 0.733, 3.86]], "Ba": [[3.199, 6.375, 7.702], [7.319, 7.854, 5.623]], "O": [[9.574, 10.776, 3.485], [7.962, 1.808, 10.659], [0.455, 3.45, 3.534], [1.229, 6.136, 5.898], [8.107, 1.291, 3.681], [9.846, 0.861, 9.622], [1.979, 6.624, 3.551], [1.368, 11.254, 0.611], [7.091, 5.167, 5.344], [5.217, 8.048, 7.049], [10.246, 5.291, 8.568], [6.54, 1.597, 1.597], [3.627, 11.016, 1.981], [11.182, 1.39, 7.408], [9.915, 3.195, 10.184], [5.521, 8.526, 0.811], [6.659, 0.507, 5.959], [4.337, 5.23, 5.425], [0.1, 3.295, 6.081], [5.947, 10.912, 11.047], [2.823, 4.29, 2.693], [0.619, 3.383, 8.4], [5.935, 3.057, 6.224], [6.355, 7.462, 2.998], [4.094, 6.557, 1.976], [5.67, 5.194, 7.633], [10.345, 1.461, 4.427], [8.087, 6.043, 8.061], [7.313, 3.622, 8.91], [6.623, 5.79, 10.193], [3.644, 1.362, 8.967], [4.636, 10.53, 7.982], [6.815, 1.04, 8.475], [8.666, 8.513, 2.463], [7.159, 3.658, 3.172], [3.197, 6.98, 10.176], [1.21, 8.716, 11.076], [7.634, 6.596, 0.843], [5.807, 8.748, 9.563], [2.157, 11.226, 7.334], [0.581, 5.024, 10.48], [8.971, 0.198, 7.215], [3.597, 9.612, 10.707], [4.19, 8.983, 3.043], [8.447, 6.013, 3.296], [0.953, 3.639, 0.974], [7.073, 9.828, 7.564], [10.804, 9.597, 1.471], [1.992, 9.276, 2.2], [8.482, 10.811, 1.073], [9.857, 8.108, 5.611], [9.398, 3.958, 4.59], [1.645, 5.927, 1.053], [4.134, 1.184, 6.323], [3.454, 1.498, 0.006], [2.129, 8.716, 8.611], [11.022, 10.238, 8.312], [5.364, 2.351, 10.263], [8.953, 6.364, 10.257], [0.806, 9.012, 6.122], [2.157, 1.755, 2.31], [5.513, 1.733, 4.014]], "Si": [[10.721, 3.022, 4.659], [5.511, 1.618, 5.624], [9.363, 9.951, 2.089], [1.602, 3.244, 2.422], [0.978, 9.704, 0.971], [6.81, 2.058, 3.079], [5.642, 4.647, 6.03], [6.85, 5.171, 8.701], [5.209, 9.491, 10.879], [11.035, 4.176, 9.451], [5.582, 9.227, 8.032], [8.029, 4.65, 4.096], [3.612, 0.39, 7.653], [2.665, 0.718, 1.17], [7.827, 7.153, 2.322], [2.7, 5.85, 2.281], [2.55, 8.41, 10.163], [5.0, 7.878, 2.182], [10.296, 0.282, 8.155], [6.774, 2.24, 9.526], [7.383, 0.059, 7.32]]}}, "run_times": ["melt and quench on the learned potential PET-MAD-S 1.6, 6 runs (97 to 103 atoms): 4,798 to 6,744 s each on 4 vCPUs (AMD EPYC).", "r²SCAN+rVV10 relaxation in VASP, 6 runs (97 to 103 atoms): 221 to 940 s each on 16 vCPUs (AMD EPYC, Intel Xeon).", "r²SCAN response to a field in VASP, 4 runs (97 to 103 atoms): 911 to 1,938 s each on 16 vCPUs (AMD EPYC, Intel Xeon).", "r²SCAN response to a field in VASP (again, by damped steps, as the Born charges had missed their sum rule), 2 runs (97 to 102 atoms): 969 to 1,931 s each on 16 vCPUs (AMD EPYC, Intel Xeon).", "r²SCAN+rVV10 force constants in VASP, 4 runs (97 to 103 atoms): 334 to 624 s each on 16 vCPUs (AMD EPYC, Intel Xeon).", "r²SCAN+rVV10 elastic constants in VASP, 6 runs (97 to 103 atoms): 726 to 1,153 s each on 16 vCPUs (AMD EPYC, Intel Xeon).", "HSE06 levels in VASP, 4 runs (97 to 103 atoms): 145 to 246 s each on 16 vCPUs (AMD EPYC, Intel Xeon).", "r²SCAN optical spectrum in VASP, 4 runs (97 to 103 atoms): 414 to 450 s each on 16 vCPUs (AMD EPYC, Intel Xeon)."]}